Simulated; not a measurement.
{"formula": "Cs7Cd3Br13", "space_group": "I4/mcm", "property": "lattice thermal conductivity", "of": {"temperature_K": 300}, "method": {"name": "the phonons' Boltzmann equation with three-phonon, four-phonon and isotope scattering, and wave-like tunnelling between branches, on forces from r²SCAN+rVV10", "program": "The DFT code, phono3py 4.13 and FourPhonon 1.3, with our own scripts for the force constants", "known_error": "In our tests near 300 K, some in PBEsol, crystals that were too anharmonic for this method or had imaginary modes came out at 0.3 to 4 times the measured value."}, "notes": ["The crystal is taken as perfectly ordered, and any mixing of its elements on one kind of site, as in a solid solution, would usually lower the conductivity, and greatly if their masses differ widely.", "An element's sites are numbered in the order in which the structure lists them.", "Wavevectors q are in the reciprocal axes of the conventional cell.", "The remaining notes are on the crystal's structure and ground state.", "The gap of a halide in r²SCAN+rVV10 is typically 25 to 35% too narrow, by our tests."], "caution": "Some of these results are doubtful; see the notes after them.", "structure": {"cell": {"a": 17.774, "c": 11.175}, "sites": [["Cs", "4b", 0, 0.5, 0.25], ["Cs", "8h", 0.2129, 0.7129, 0], ["Cs", "16j", 0.202, 0, 0.25], ["Cd", "4c", 0, 0, 0], ["Cd", "8h", 0.3727, 0.8727, 0], ["Br", "4a", 0, 0, 0.25], ["Br", "16k", 0.0151, 0.6586, 0], ["Br", "16k", 0.1121, 0.8898, 0], ["Br", "16l", 0.1744, 0.6744, 0.2955]], "relaxed_in": "r²SCAN+rVV10", "starting_structure": "a calculated one from the Materials Project"}, "values": {"conductivity_W_per_m_K": null}, "ground_state": {"method": "r²SCAN+rVV10", "program": "dft", "energy_above_hull_meV_per_atom": 9, "magnetic_order": "none"}, "notes_on_the_results": {"notes": ["The conductivity isn't settled, since in displacements as large as thermal motion's at 300 K the cubic forces are 31.6% of the harmonic ones, and we trust force constants of the lattice at rest only up to 30%. The fitted force constants give no imaginary phonon.", "Its phonons' widths are on average 15.1% of their frequencies, counting none as over 100%, where we trust this perturbation theory only up to 8%. Without four-phonon scattering, whose calculated rates are unsure once they are so high, the mean width would be 8.9%. The solution itself came to 0.19 W/(m K), as a mean over directions. That and the figures below may be far off, and count as no values. In our tests, crystals that were too anharmonic mostly came out at 0.4 to 0.9 times their measured conductivities, but CuI at 4 times. The force constants were fitted to the forces in 32 randomly displaced supercells, with Born charges found by perturbation theory with r²SCAN.", "By direction, the solution came to 0.17 W/(m K) in the plane of a and b, and 0.25 along c.", "The heat capacity is 1.06 MJ/(m³ K). In displacements as large as classical thermal motion's, the cubic forces are 32% of the harmonic ones. The strongest bonds set that figure, which says little of a loosely held atom. Over all the modes, most of which carry little heat, the phonons' widths are on average 15.1% of their frequencies, and would be 8.9% without four-phonon scattering. Four-phonon collisions make 25% of the scattering of those that carry the heat.", "Half of the heat is carried by phonons below 19 cm⁻¹, and nine tenths below 118, in a spectrum that reaches 214 and whose widest gap runs from 160 to 174. Half is carried by free paths of over 1.7 nm, in modes that hold 1.2% of the heat capacity. Half is carried by phonons that are faster than 1.1 km/s, and half by those that live longer than 1.9 ps. These medians follow whichever modes still carry the heat, so more scattering can raise them.", "By frequency, in steps of 20 cm⁻¹ from zero, the shares of the heat are 53, 13, 10, 4, 6, 6 and 4%, with 4% above 140. By branch, counted from the lowest at each wavevector, the first 6 carry 13, 22, 6, 10, 4 and 1%, and the other 132 together 44%.", "These are the 8 modes with the largest shares of the heat on this mesh of 90 wavevectors, each with its number of equivalent wavevectors, its frequency, speed and lifetime, and their joint share: branch 4 at q = (0, 0, 1/5), ×2, 16 cm⁻¹, 2.6 km/s, 7.0 ps, 7.9%; branch 2 at q = (1/3, 0, 0), ×4, 8 cm⁻¹, 1.2 km/s, 13 ps, 6.7%; branch 3 at q = (1/3, 0, 0), ×4, 13 cm⁻¹, 2.0 km/s, 3.3 ps, 4.8%; branch 2 at q = (1/3, 0, 1/5), ×8, 11 cm⁻¹, 1.2 km/s, 4.4 ps, 4.2%; branch 2 at q = (1/3, 1/3, 1/5), ×8, 14 cm⁻¹, 1.2 km/s, 4.3 ps, 3.6%; branch 1 at q = (1/3, 0, 1/5), ×8, 10 cm⁻¹, 1.2 km/s, 4.3 ps, 3.5%; branch 5 at q = (1/3, 1/3, 0), ×4, 19 cm⁻¹, 1.9 km/s, 2.5 ps, 2.9%; branch 1 at q = (1/3, 0, 0), ×4, 7 cm⁻¹, 1.1 km/s, 3.9 ps, 1.6%. The modes nearest Γ also stand for the longer waves that the mesh misses, so their shares, and those of the lowest frequencies, depend on the mesh. The four-phonon rates are sampled at random, so the lifetime and share of a mode that is scattered mostly that way can be far off.", "It would be 12% higher without four-phonon scattering, the same with one isotope of each element, and the same by relaxation times, which treat every collision as resisting the flow. Tunnelling between modes gives 72% of it, or 0.14 W/(m K), which is left out of the shares of the heat above. Our own correction for the longest sound waves, which phono3py's mesh samples poorly, gives 4% of the conductivity. In grains of 100 nm, whose walls scatter every phonon, it is 0.19 W/(m K), or 100% as much. That includes 0.14 W/(m K) of tunnelling, which was calculated again with the walls' scattering added to the modes' widths. Of the heat in those grains, tunnelling aside, half is carried below 19 cm⁻¹ and nine tenths below 118, and the lowest three branches carry 40%. With tunnelling, the conductivity within such a grain is 0.16 W/(m K) along a, 0.16 along b and 0.24 along c. Tunnelling isn't calculated again for the mean values without four-phonon scattering and with one isotope of each element, but is held at 0.14 W/(m K).", "By the fitted force constants, the lowest optical mode at Γ is 15 cm⁻¹, moving the atoms mostly perpendicular to c, with 47% of its kinetic energy on Br (25% on Br4 and 12% on Br3) and 44% on Cs (43% on Cs3); and the lowest mode of the waves that double the cell, at q = (1/2, 1/2, 0), is 10 cm⁻¹, moving the atoms mostly perpendicular to c, with 50% of its kinetic energy on Br (19% on Br3 and 17% on Br2), 40% on Cs (32% on Cs3) and 11% on Cd. Under 40 cm⁻¹ the fit can be off by tens of cm⁻¹, and can hide a weak instability. A mode can be low because its atoms are heavy, so these shares needn't show which atom is held most loosely.", "At 300 K its phonons are strongly damped. Heat then also shifts their frequencies, which is left out, and can change the value by a third or more.", "A separate calculation of its harmonic spectrum, by frozen waves, found no imaginary mode at its own wavevectors."]}, "run_times": {"this_property": ["Drawing of randomly displaced supercells: 4 s on 4 vCPUs (AMD EPYC).", "r²SCAN+rVV10 single point, 36 runs: from 22 s (138 atoms, 1 k-point) to 1.7 min (230 atoms, 2 k-points) on 16 vCPUs, summing to 28 min.", "r²SCAN DFPT permittivity and Born charges with their ground state (46 atoms, 2×2×2 k-mesh, further k-points of its own for the field's response): 49 s on 16 vCPUs (AMD EPYC).", "phono3py and FourPhonon, phonon Boltzmann transport with three-phonon scattering and randomly sampled four-phonon processes, after a fit of force constants to given forces (46 atoms, 90 three-phonon q-points): 5.8 min on 16 vCPUs (AMD EPYC).", "Together these used 9.4 vCPU-hours."]}}